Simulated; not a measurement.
{"formula": "C4H4CuN2O4Re", "space_group": "P2_1/c", "property": "magnetic ground state among collinear orders", "method": {"name": "r²SCAN+rVV10", "program": "dft", "known_error": "On insulators without a U in our tests, it told rightly whether a magnet has a net moment or is an antiferromagnet in 124 of 135, missed measured ordered moments by 0.4 μB on average, and gave an order to 9 of 22 that really have none. Its competing phases and elements may have used any of our builds. Put on one zero, their energies agreed within 0.13 meV per atom in nine of ten, but about one magnetic run in fifty ended in another state."}, "notes": ["The values leave out spin–orbit coupling.", "r²SCAN binds monovalent Cu in oxides too weakly against divalent Cu and the metal, by about 0.1 eV for each Cu atom in our test against measurement. So it makes Cu₂O unstable against CuO and Cu, though the real one is stable.", "r²SCAN+rVV10 puts Cu's and Ag's filled d levels too high, so such a compound's gap is typically 0.6 to 1.1 eV too narrow, and can close."], "structure": {"cell": {"a": 7.785, "b": 11.88, "c": 9.836, "beta": 125.77}, "sites": [["Cu", "4e", 0.0074, 0.0333, 0.1681], ["Re", "4e", 0.0859, 0.2488, 0.4516], ["C", "4e", 0.3484, 0.5753, 0.9563], ["C", "4e", 0.351, 0.0302, 0.8411], ["C", "4e", 0.4379, 0.5555, 0.5826], ["C", "4e", 0.4467, 0.0922, 0.4051], ["O", "4e", 0.0063, 0.6215, 0.527], ["O", "4e", 0.0627, 0.6378, 0.0584], ["O", "4e", 0.065, 0.2475, 0.7666], ["O", "4e", 0.3483, 0.2295, 0.6157], ["N", "4e", 0.2872, 0.5251, 0.4237], ["N", "4e", 0.2921, 0.0172, 0.3597], ["H", "4e", 0.2256, 0.6356, 0.923], ["H", "4e", 0.2307, 0.0538, 0.7125], ["H", "4e", 0.3879, 0.6008, 0.6494], ["H", "4e", 0.4048, 0.1669, 0.3288]], "relaxed_in": "r²SCAN+rVV10", "starting_structure": "a measured one from the Crystallography Open Database"}, "values": {"magnetic_order": "none", "kind_of_order_is_decided_in_this_method": true, "net_moment_μB_per_formula_unit": 0.0}, "ground_state": {"method": "r²SCAN+rVV10", "program": "dft", "energy_above_hull_meV_per_atom": 218}, "notes_on_the_results": {"notes": ["Its volume ends 6% smaller than in the measured structure from which it began. The calculation leaves out thermal and zero-point expansion.", "No moments survive from a start with parallel spins."]}}